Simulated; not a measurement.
{"formula": "Sn2SeS", "space_group": "Pmn2_1", "property": "Pockels effect", "method": {"name": "r²SCAN perturbation theory for χ⁽²⁾, the Raman tensors and the Born charges, and r²SCAN+rVV10 finite displacements for the vibrations at Γ, in a clamped cell at 0 K and at low optical frequency", "program": "The DFT code, with our own scripts for combining those by Veithen, Gonze and Ghosez's formula", "known_error": "In our tests on three crystals whose gaps in r²SCAN are under 1.5 eV, CdSe's r was 0.9 times the measured one, GaAs's 1.4 times, and CuCl's had the wrong sign."}, "notes": ["r is in Voigt's notation, with x, y and z along a, b and c. Symmetry gives the entries that aren't listed, and all change sign in the inverted crystal.", "Each largest value is over all polarisations of the light and directions of the field. The field's sense, which isn't given, is the one that makes r positive, and its parts' signs follow that.", "A field E changes the refractive index n by −n³rE/2.", "A direction in square brackets is a lattice vector's.", "Where a cation has a lone pair, as Pb, Bi and Sn can, r²SCAN can greatly overstate the polar distortion, as it did in PbTiO₃ and Sn₂P₂S₆.", "The values leave out spin–orbit coupling."], "caution": "The crystal's structure or ground state is in some doubt; see the notes after the results.", "values": {"largest_r_pm_per_V": 3.93, "largest_n3r_pm_per_V": 195, "largest_n3r_over_the_permittivity_along_the_field_pm_per_V": 7.19, "of_the_largest_r": {"light_polarised": "at θ = 31° from z and φ = 0° from x", "field": "at θ = 32° from z and φ = 0° from x", "electrons_part_pm_per_V": -0.43, "ions_part_pm_per_V": 4.36, "clamped_permittivity_along_the_field": 27.8, "vibrations_that_give_most": [{"frequency_cm-1": 150, "part_pm_per_V": 3.23, "kinetic_energy": "58% on Se and 42% on Sn"}, {"frequency_cm-1": 125, "part_pm_per_V": 2.78, "kinetic_energy": "60% on Se and 39% on Sn"}, {"frequency_cm-1": 75, "part_pm_per_V": 1.46, "kinetic_energy": "65% on Sn and 34% on Se"}]}, "of_the_largest_n3r": {"light_polarised": "along [101]", "field": "at θ = 38° from z and φ = 0° from x", "refractive_index": 3.701, "r_pm_per_V": 3.86, "electrons_part_pm_per_V": -0.51, "ions_part_pm_per_V": 4.37, "vibrations_that_give_most": [{"frequency_cm-1": 125, "part_pm_per_V": 3.55, "kinetic_energy": "60% on Se and 39% on Sn"}, {"frequency_cm-1": 150, "part_pm_per_V": 2.82, "kinetic_energy": "58% on Se and 42% on Sn"}]}, "of_the_largest_n3r_over_the_permittivity": {"light_polarised": "at θ = 34° from z and φ = 0° from x", "field": "at θ = 20° from z and φ = 0° from x", "refractive_index": 3.669, "r_pm_per_V": 3.82, "electrons_part_pm_per_V": -0.39, "ions_part_pm_per_V": 4.21, "clamped_permittivity_along_the_field": 26.2, "vibrations_that_give_most": [{"frequency_cm-1": 150, "part_pm_per_V": 3.5, "kinetic_energy": "58% on Se and 42% on Sn"}, {"frequency_cm-1": 125, "part_pm_per_V": 1.91, "kinetic_energy": "60% on Se and 39% on Sn"}]}, "r_pm_per_V": {"r33": -3.75, "r51": -2.36, "r13": -2.2, "r23": 0.76, "r42": -0.76}, "electrons_parts_pm_per_V": {"r33": 0.19, "r51": 0.47, "r13": 0.41, "r23": 0.08, "r42": 0.09}, "ions_parts_pm_per_V": {"r33": -3.93, "r51": -2.83, "r13": -2.6, "r23": 0.68, "r42": -0.85}, "refractive_indices_for_light_polarised": {"along a": 3.855, "along b": 3.68, "along c": 3.59}}, "structure": {"cell": {"a": 4.038, "b": 11.342, "c": 4.524}, "sites": [["Sn", "2a", 0, 0.1278, 0], ["Sn", "2a", 0, 0.6364, 0.2549], ["Se", "2a", 0, 0.3952, 0.349], ["S", "2a", 0, 0.9019, 0.8756]], "relaxed_in": "r²SCAN+rVV10", "starting_structure": "a calculated one from the Open Quantum Materials Database"}, "ground_state": {"method": "r²SCAN+rVV10", "program": "dft", "energy_above_hull_meV_per_atom": 5, "magnetic_order": "none"}, "notes_on_the_results": {"notes": ["The electrons' response keeps r²SCAN's own gap, which is about 0.9 eV on its k-mesh, though a mesh can miss the band edges. The cell is clamped, as above its acoustic resonances, so the part that a piezoelectric strain adds is left out.", "The remaining notes are on the crystal's structure and ground state.", "At its size, the gap in r²SCAN+rVV10 is typically 20 to 40% too narrow, by our tests, and can be under half the real one."]}, "run_times": {"this_property": ["r²SCAN DFPT Raman tensors and χ⁽²⁾ with their ground state (8 atoms, 60 k-points, 780-point k-mesh for the density and further k-points of its own for the field's response): 15 min on 16 vCPUs (Intel Xeon).", "r²SCAN+rVV10 finite-difference Γ-point phonons with their ground state (8 atoms, 100 k-points): 75 s on 16 vCPUs (Intel Xeon).", "r²SCAN DFPT permittivity and Born charges with their ground state (8 atoms, 100 k-points, 440-point k-mesh for the density and further k-points of its own for the field's response): 2.0 min on 16 vCPUs (Intel Xeon).", "Together these used 4.9 vCPU-hours."]}}